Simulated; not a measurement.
{"formula": "NiRhAs", "space_group": "P4/nmm", "property": "Seebeck coefficient against doping and temperature", "of": {"carriers": "holes"}, "method": {"name": "Boltzmann equation at a constant relaxation time, on r²SCAN's bands with spin–orbit coupling", "program": "The DFT code and BoltzTraP2 26.3.1", "known_error": "In our tests on six undoped semimetals at 300 K, it had the wrong sign in four, and missed the measured coefficients by 9 to 177 μV/K. In later tests with the DFT code on ScAs and WSi₂, whose bands overlap by over 1 eV, it had the right signs, and missed their small coefficients by up to 7 μV/K. Our only test on a doped crystal whose bands overlap by over 0.1 eV in r²SCAN was Cu₃SbSe₄, which is really a semiconductor, and there it missed measured coefficients by up to 340 μV/K."}, "notes": ["Each mass is that of one parabolic band with as many holes and the same conductivity or Seebeck coefficient. Those are of the holes alone, and count the undoped crystal's own among them.", "The values without an axis are for grains of all orientations side by side.", "While one sign of carrier conducts, the coefficient depends on how the relaxation time changes with energy, and not on its length. The second set of values has scattering in proportion to the density of states, which in doped crystals missed measurements by more, nearly always falling short, and sometimes had the wrong sign. Among undoped semimetals it had the measured sign in CoSi, NbP, NbAs, TaAs and ScAs, but on r²SCAN's bands not in Fe₂VAl.", "Doping only moves the Fermi level in the static crystal's bands, which is crude at 10²¹ per cm³. Phonon drag and polarons are left out, and whether the crystal can be so doped or so heated isn't calculated."], "caution": "Some of these results are doubtful; see the notes after them.", "values": {"net_doping_per_cm3": [1e+18, 1e+19, 1e+20, 1e+21], "seebeck_coefficient_microvolt_per_K": {"300 K": [-5, -5, -5, -6], "600 K": [-10, -10, -10, -12], "900 K": [-15, -15, -15, -15]}, "seebeck_coefficient_with_scattering_by_density_of_states_microvolt_per_K": {"300 K": [-5, -5, -6, -12], "600 K": [-12, -12, -13, -24], "900 K": [-17, -17, -18, -32]}, "seebeck_coefficient_by_axis_microvolt_per_K": {"a": {"300 K": [-5, -5, -5, -7], "600 K": [-10, -10, -10, -12], "900 K": [-14, -14, -14, -15]}, "c": {"300 K": [-6, -6, -6, -6], "600 K": [-12, -12, -12, -11], "900 K": [-18, -18, -18, -15]}}, "conductivity_over_relaxation_time_1e18_per_ohm_m_s": {"300 K": [220, 220, 220, 200], "600 K": [220, 220, 220, 200], "900 K": [220, 220, 220, 210]}, "conductivity_over_relaxation_time_by_axis_1e18_per_ohm_m_s": {"a": {"300 K": [240, 240, 240, 230], "600 K": [240, 240, 240, 230], "900 K": [240, 240, 240, 230]}, "c": {"300 K": [170, 170, 170, 160], "600 K": [170, 170, 170, 160], "900 K": [170, 170, 170, 160]}}, "undoped_seebeck_coefficient_microvolt_per_K": {"300 K": -5, "600 K": -10, "900 K": -15}, "undoped_seebeck_coefficient_with_scattering_by_density_of_states_microvolt_per_K": {"300 K": -5, "600 K": -12, "900 K": -17}, "undoped_seebeck_coefficient_by_axis_microvolt_per_K": {"a": {"300 K": -5, "600 K": -10, "900 K": -14}, "c": {"300 K": -6, "600 K": -12, "900 K": -18}}, "undoped_conductivity_over_relaxation_time_1e18_per_ohm_m_s": {"300 K": 220, "600 K": 220, "900 K": 220}, "undoped_conductivity_over_relaxation_time_by_axis_1e18_per_ohm_m_s": {"a": {"300 K": 240, "600 K": 240, "900 K": 240}, "c": {"300 K": 170, "600 K": 170, "900 K": 170}}, "undoped_carriers_of_each_sign_per_cm3": {"300 K": 1.5e+21, "600 K": 1.6e+21, "900 K": 1.7e+21}, "fermi_level_below_the_valence_band_top_eV": {"300 K": [0.97, 0.97, 0.98, 1.06], "600 K": [0.97, 0.97, 0.97, 1.06], "900 K": [0.96, 0.96, 0.97, 1.05]}, "conductivity_mass_in_electron_masses": {"300 K": [0.47, 0.47, 0.48, 0.55], "600 K": [0.48, 0.48, 0.49, 0.56], "900 K": [0.51, 0.51, 0.52, 0.6]}, "seebeck_mass_in_electron_masses": {"300 K": [0.5, 0.5, 0.5, 0.54], "600 K": [0.52, 0.52, 0.52, 0.61], "900 K": [0.57, 0.57, 0.58, 0.67]}, "overlap_of_these_bands_eV": 1.45}, "structure": {"origin_choice": 2, "cell": {"a": 3.586, "c": 6.105}, "sites": [["Ni", "2a", 0.75, 0.25, 0], ["Rh", "2c", 0.25, 0.25, 0.3618], ["As", "2c", 0.25, 0.25, 0.7493]], "relaxed_in": "r²SCAN", "starting_structure": "a measured one from the Crystallography Open Database"}, "ground_state": {"method": "r²SCAN", "program": "dft", "energy_above_hull_meV_per_atom": 0, "magnetic_order": "none"}, "notes_on_the_results": {"notes": ["The undoped crystal's own electrons and holes change the coefficient by 10 μV/K or more up to 10²¹ per cm³ at 300 K, up to 10²¹ at 600 K and up to 10²¹ at 900 K, and the second set's often at heavier doping and lower temperature too. Those values, of which some even have their sign reversed, hang on the overlap, and on giving electrons and holes the same relaxation time. r²SCAN can close a real gap. HSE06 gives these bands no gap.", "The bands have an overlap of 1.45 eV, against an overlap of 1.52 eV without spin–orbit coupling. A narrow gap or an overlap can change much with the method, and these results with it.", "Within 0.3 eV of their top, the valence bands have maxima at Z (one valley). Valleys with a barrier of under 15 meV between them count as one.", "BoltzTraP2 interpolated the bands from 831 k-points that symmetry leaves distinct, and misses further points in and around the overlap by about 7 meV.", "If the real crystal has a gap, even HSE06 may leave it too narrow or closed, since the structure was relaxed without one, which can move the bonds that set it.", "The undoped values hang on the overlap, and the coefficient above all on the assumption that electrons and holes have the same relaxation time.", "No doping that was calculated gives the coefficient the carriers' own sign, so they have no power factor."]}, "run_times": {"this_property": ["r²SCAN+SOC single point with band energies, 4 runs (6 atoms, 640 k-points): from 16 s (bands at 60 k-points) to 28 s (bands at 265 k-points) on 16 vCPUs (AMD EPYC), summing to 90 s.", "BoltzTraP2, band interpolation and Boltzmann transport (6 atoms, 11 bands, 831 irreducible k-points): 53 s on 4 vCPUs (Intel Xeon).", "BoltzTraP2, band interpolation and search for valleys (6 atoms, 11 bands, 831 irreducible k-points): 36 s on 4 vCPUs (Intel Xeon).", "Together these used 30 vCPU-minutes."]}}